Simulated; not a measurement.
{"formula": "RbP2Po", "space_group": "P2_1/m", "property": "relaxed structure and formation energy", "method": {"name": "r²SCAN+rVV10", "program": "our DFT code", "known_error": "On compounds with a large volume per atom in our tests, it missed measured formation enthalpies by 0.06 eV per atom and volumes by 1.7% on average."}, "notes": ["A learned potential took the relaxation's first steps, and DFT finished it. No distortion of lower symmetry was looked for, except any that an order of spins or orbitals brings, so the crystal may be unstable against one.", "The values with spin–orbit coupling rest on a further run, with no atom moved. All the others leave it out. In our tests on six compounds, our DFT code and VASP differed by 0.01 eV per atom on average in the coupling's effect on the formation energy.", "The hull is built from a list of measured and predicted phases of these elements, in the same method. Most of those were relaxed by a learned potential and then loosely by DFT, which in a few left the potential's cell as it was.", "Without spin–orbit coupling, which lowers free atoms of Tl, Pb, Bi and Po, the cohesive energy is too high.", "The density takes Po's mass number as 209.", "A label such as Rb1 counts that element's sites, in the structure's order.", "Our list of phases has no other structure of this formula, so none was compared.", "Nearly all the compounds of Po from which the hull is built are copies of like elements' compounds, so a missing competing phase is likelier than usual.", "Polonium has no stable isotope, so this crystal is radioactive.", "Without spin–orbit coupling, the gap in r²SCAN+rVV10 of a compound of Pb, Bi or Po can be far wider than the real one, as it is in PbTe and Bi₂Te₃.", "With spin–orbit coupling a gap in r²SCAN+rVV10 is usually too narrow, so it needn't be nearer the real one than the gap without."], "structure": {"cell": {"a": 7.295, "b": 6.642, "c": 10.269, "beta": 89.24}, "sites": [["Rb", "2e", 0.026, 0.25, 0.1056], ["Rb", "2e", 0.2171, 0.25, 0.4786], ["P", "2e", 0.478, 0.25, 0.7884], ["P", "2e", 0.4945, 0.25, 0.1966], ["P", "4f", 0.3942, 0.0032, 0.9227], ["Po", "2e", 0.7026, 0.25, 0.401], ["Po", "2e", 0.8324, 0.25, 0.7488]], "relaxed_in": "r²SCAN+rVV10", "before_relaxation": {"source": "a guess, made by putting other elements into another crystal's structure, with its cell estimated from like compounds, by learned potentials and a fit to DFT's volumes", "space_group": "P2_1/m", "cell": {"a": 7.431, "b": 6.686, "c": 10.465, "beta": 90.12}, "sites": [["Rb", "2e", 0.0279, 0.25, 0.1015], ["Rb", "2e", 0.2245, 0.25, 0.4773], ["P", "2e", 0.4789, 0.25, 0.7914], ["P", "2e", 0.4948, 0.25, 0.1906], ["P", "4f", 0.3945, 0.0043, 0.9238], ["Po", "2e", 0.7049, 0.25, 0.3879], ["Po", "2e", 0.8231, 0.25, 0.7523]]}}, "values": {"formation_energy_eV_per_atom": -0.472, "energy_above_hull_meV_per_atom": 7, "cohesive_energy_eV_per_atom": 3.06, "band_gap_eV": 1.03, "gap_is_direct": false, "least_direct_gap_eV": 1.37, "density_g_per_cm3": 4.76, "volume_Å3_per_atom": 31.1, "magnetic_order": "none", "formation_energy_with_spin_orbit_eV_per_atom": -0.449, "band_gap_with_spin_orbit_eV": 0.77, "least_direct_gap_with_spin_orbit_eV": 1.02, "dimensions_of_bonding": 3, "is_polar": false, "nearest_neighbours_Å": {"P–P": 2.22, "P–Po": 2.61, "Rb–P": 3.51}, "neighbours": {"Rb1": "5 P (2 at 3.51, 1 at 3.56 and 2 at 3.65 Å) [1 more P at 3.98 Å]", "Rb2": "2 P at 3.51 and 3.73 Å and 3 Po (2 at 3.59 and 1 at 3.62 Å)", "P1": "2 P at 2.22 Å (95° apart), 1 Po at 2.61 Å and 1 Rb at 3.73 Å", "P2": "2 P at 2.23 Å (98° apart), 1 Po at 2.61 Å and 2 Rb at 3.51 and 3.56 Å", "P3": "3 P (1 at 2.22 and 2 at 2.23 Å) and 2 Rb at 3.51 and 3.65 Å", "Po1 and Po2": "1 P at 2.61 Å [more P from 3.80 Å]"}, "shortest_distances_of_other_pairs_Å": {"Po–Po": 3.71, "Rb–Rb": 3.99}, "lowest_mixture_of_other_formulas": [{"formula": "RbP5", "space_group": "Pmc2_1", "share_of_atoms": 0.417, "formation_energy_eV_per_atom": -0.307, "structure_is_from": "OQMD"}, {"formula": "Rb2Po3", "space_group": "Pnma", "share_of_atoms": 0.417, "formation_energy_eV_per_atom": -0.775, "structure_is_by_analogy": true}, {"formula": "RbP11", "space_group": "P2_1/m", "share_of_atoms": 0.167, "formation_energy_eV_per_atom": -0.164, "structure_is_from": "the Materials Project"}], "energy_above_that_mixture_meV_per_atom": 7}, "notes_on_the_results": {"notes": ["The formation energy is relative to bcc Rb, black P (measured enthalpies usually start from red P or else from white P, which lies higher) and simple cubic Po.", "The relaxed crystal is itself among the listed phases, one built by analogy with a form of KP₂Te.", "No moments survive from a start with parallel spins.", "The band gap is indirect, from a point near k = (0, 0.42, 0) to the zone-boundary point k = (0.5, 0, 0.5). The least direct gap lies at a point near k = (0.46, 0.03, 0.39). Here k is in the reciprocal axes of the conventional cell."]}, "run_times": {"relaxation_and_ground_state": ["The learned potential PET-MAD, first guess at the structure, which DFT may not use (16 atoms): 12 s on 4 vCPUs (Intel Xeon).", "Our DFT code, r²SCAN+rVV10 single point, 2 runs (16 atoms, 18 k-points): 42 s and 98 s (spin-polarised) on 4 vCPUs (Intel Xeon).", "Our DFT code, r²SCAN+rVV10 single point (16 atoms, 80 k-points): 24 s on 16 vCPUs (Intel Xeon).", "Our DFT code, r²SCAN+rVV10 relaxation (16 atoms, 18 k-points, 9 steps): 86 s on 16 vCPUs (Intel Xeon).", "Our DFT code, r²SCAN+rVV10 single point with band energies, 2 runs (16 atoms, 24 k-points): 15 s (bands at 73 k-points) and 25 s (bands at 31 k-points) on 16 vCPUs.", "Our DFT code, r²SCAN+rVV10+SOC single point with band energies, 2 runs (16 atoms, 18 k-points): 69 s (bands at 16 k-points) and 48 min (with a search for the band edges over many further k-points) on 16 vCPUs.", "Together these used 14 vCPU-hours."]}}